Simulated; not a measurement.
{"formula": "Sb2Te3", "space_group": "R-3m", "property": "the elastic constants, and the bulk, shear and Young's moduli", "method": {"name": "small strains, starting from the crystal as relaxed in BEEF-vdW", "program": "VASP 6.6.1", "run_in": "BEEF-vdW", "as_run": ["VASP strained the relaxed crystal, in BEEF-vdW."], "by_quantity": ["bulk modulus: BEEF-vdW, Hill's mean"], "in_general": "The cell is strained slightly along each independent direction, its atoms are relaxed, and the elastic constants are read from the stresses, in the ground state's own method and magnetic order. The moduli are Hill's means for a dense polycrystal at 0 K. They say how a perfect crystal gives at first, and nothing of when it yields or breaks. Our DFT code, VASP or ABINIT gives the forces and stresses, and our own scripts fit the constants to them. Outside our DFT code they also relax the atoms, and they correct VASP's stress for its cutoff."}, "notes": ["VASP strained the relaxed crystal, in BEEF-vdW."], "caution": "Some of these results are doubtful; see the notes after them.", "values": {"bulk_modulus_in_GPa": 11, "shear_modulus_in_GPa": 10, "Young's_modulus_in_GPa": 23}, "structure": {"cell": {"a": 4.365, "c": 32.765}, "sites": [["Sb", "6c", 0, 0, 0.3952], ["Te", "3a", 0, 0, 0], ["Te", "6c", 0, 0, 0.2193]], "relaxed_in": "BEEF-vdW", "starting_structure": "a measured one from the Crystallography Open Database"}, "notes_on_the_results": {"notes": ["Elastic constants in GPa (atoms relaxed under strains of about 1%, x along a and y in the plane of a and b): C₁₁ = 54.9, C₁₂ = 12.6, C₁₃ = 4.5, C₃₃ = 5.3, C₄₄ = 6.7, C₁₄ = −3.7.", "A polycrystal, by Hill's mean: bulk modulus 11.4 GPa, shear modulus 9.8 GPa, Young's modulus 22.9 GPa, Poisson's ratio 0.16. The crystal is so anisotropic that the mean is only a rough guide, since Reuss's and Voigt's bounds put the bulk modulus between 5.2 and 17.6 GPa and the shear modulus between 6.5 and 13.2 GPa."]}, "run_times": {"this_calculation": ["The learned potential PET-OMat, finite-difference Hessian to precondition DFT's relaxation, 5 runs (5 atoms): 7 to 8 s each on 4 vCPUs (AMD EPYC), summing to 38 s.", "VASP, BEEF-vdW relaxation in a fixed cell for the elastic constants, 5 runs (5 atoms, 16×16×16 k-mesh): from 9.8 min (3 steps) to 43 min (4 steps) on 16 vCPUs, summing to 2.5 h.", "VASP, BEEF-vdW single point for the elastic constants (5 atoms, 16×16×16 k-mesh): 3.5 min on 16 vCPUs (AMD EPYC).", "Together these used 41 vCPU-hours."]}}